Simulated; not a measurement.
{"fragment": "O2", "formula": "O2", "covered_by": "Cl*, 8 in the cell, or 7.8 a nm²", "face": "Ir(111)", "about": "Part of a network of reactions for the thermal atomic layer deposition of Ir on itself. The slab was cut from the crystal at rev-vdW-DF2's lattice (a = 3.859 Å), and is 11.1 Å thick, with its lowest 67% of atoms held. In rev-vdW-DF2's tests of this slab with Cl, CO and an adatom, a finer k-mesh than the energies' moved an energy of adsorption by up to 0.02 eV (1.0%), a wider cell (where the site was the same) by 0.05 eV (2.3%), and more held layers by 0.06 eV (2.9%), where the percentages are of those energies' mean size.", "method": "Plane-wave PAW DFT in our DFT code. rev-vdW-DF2 made the structures and vibrations, from starts that learned potentials proposed, and r²SCAN+rVV10, optB88-vdW and RPBE are single points on those structures. optB88-vdW is close kin to rev-vdW-DF2, so their agreement shows little. RPBE has no dispersion, so it binds large fragments too weakly, to the slab and to each other. A star marks what is adsorbed. Energies are electronic, with no zero-point energy unless they say so. PET-MAD ran with D3 dispersion. The slab is Ir96, with its lowest 64 atoms held, in a cell of 1.03 nm² by 27.5 Å, with a dipole correction. Its k-mesh is 2×2 shifted for structures and 3×3 shifted for energies, which are extrapolated from a Gaussian smearing of 0.2 eV. Each energy had a search for lower electronic states. rev-vdW-DF2's also tested for a magnet, and the other methods have spin only where it found one. In a bond or a structure the slab's atoms are marked (s) and the layer's (l), and z is from the slab's highest atom under the layer alone. Atoms count as bonded within 1.22 times the sum of their covalent radii plus 0.1 Å, and hollows of different stacking aren't told apart. Wavenumbers are with the slab held still, so by the reduced mass the stretch of a bond to one of its atoms is too low, by up to about half where that atom is much the lighter. The layer is held still too, so the stretch of a heavy atom's bond to one of its light atoms can be several times too low. The layer's copies are spectators, and whatever the equation names is added to them. Every structure has that same count, which stay whole on the slab but are arranged anew, and its energy is taken against the layer alone, as its own search arranged it, which needn't be the lowest way. What is added can squeeze the spectators into the rest of a small cell, which can cost more than on a wide face at this coverage. Only a metal atom that is added, bare or in a complex, may bond to spectators, and not if one of its ligands is their like. Any other bond to one counts as another species, and so as another step. Whether such a layer would form, or last at a process's temperature, isn't tested here.", "the_layer_alone_in_rev-vdW-DF2": {"copies_by_their_bonds": {"Cl to 1 Ir": 4, "Cl to 3 Ir": 4}}, "known_errors": ["Against 9 binding energies of H, O and small molecules on Ru, Rh and Ir, derived from measurements, the mean absolute error was 0.33 eV (29% of the mean size) in rev-vdW-DF2, 0.49 (43%) in r²SCAN+rVV10, 0.33 (29%) in optB88-vdW and 0.29 (25%) in RPBE. In rev-vdW-DF2, all of them were too strong. RPBE's error is mostly that of NH₃ and two alkanes, which it binds too weakly or not at all. In rev-vdW-DF2, 7 differences between them of over 0.2 eV (0.61 on average) were 25% off, and 100% had the right sign. So rev-vdW-DF2 missed our pass mark (0.2 eV and 25%, with differences under 50% off and 85% right in sign). Trends between faces are barely tested. No measured case had a halogen, a precursor or a large ligand, or was on Mo or a compound.", "That check is of clean faces. Among spectators only two values were checked, water's binding among O on Ru and CO's barrier to burning among O on Rh (with 0.44 of a layer, against the measured 0.5), and the mean absolute error was 0.18 eV (20% of the mean size) in rev-vdW-DF2, 0.33 (37%) in r²SCAN+rVV10, 0.18 (21%) in optB88-vdW and 0.27 (30%) in RPBE. These are too few for a pass.", "A lower arrangement may exist. A fragment that is no step's reactant has seldom had such a start.", "Of 161 random states and tops on covered faces, a search twice as long from another seed found one lower by over 0.1 eV for 29 (18%), by 1.12 eV at most, and only a higher one for 25. It found one for 1 of the 2 that had none.", "In 14 random cases with no spin in the narrower cells, VASP's r²SCAN+rVV10 gave the saddles' heights over their two ends within 0.008 eV of this program's on average (1.0% of their mean size), and 0.04 eV at worst."], "search": "The learned potential PET-MAD relaxed 56 starts, and then 64 changes to the lowest. The starts brought the free molecule down onto the layer or into a hole in it, or took its poses from the clean face, so a lower form may lie behind a barrier. Another learned potential relaxed the lowest again. DFT relaxed 5 of the proposed structures.", "reaction": "O2(g) → O2*", "its_energy_eV": {"covered": {"rev-vdW-DF2": -0.92, "r²SCAN+rVV10": -0.76, "optB88-vdW": -0.99, "RPBE": 0.04, "range": "1.03 eV, 152% of their mean size (0.23 eV without RPBE)", "signs": "differ, but only by RPBE's"}, "clean": {"rev-vdW-DF2": -1.59, "r²SCAN+rVV10": -1.55, "optB88-vdW": -1.61, "RPBE": -0.87}}, "rise_from_the_clean_face_eV": {"rev-vdW-DF2": 0.67, "r²SCAN+rVV10": 0.79, "optB88-vdW": 0.61, "RPBE": 0.91, "range": "0.30 eV, 40% of their mean size (0.18 eV without RPBE)", "signs": "agree"}, "in_rev-vdW-DF2": {"bonded": "O to 1 Ir (×2)", "bonded_on_the_clean_face": "O to 1 Ir (×2)", "bonds_to_the_slab_Å": {"O1–Ir(s)": [1.98], "O2–Ir(s)": [1.97]}, "own_bonds_Å": {"O1–O2": 1.41}, "bader_charge_e": -0.65, "bader_charges_e": {"O1": -0.33, "O2": -0.32}, "work_function_eV": {"the_layer_alone": 6.01, "with_it": 6.15}, "wavenumbers_cm-1": "180 266 295 444 580 707", "to_the_nearest_spectators_Å": ["O1–Cl(l) 2.94", "O1–Cl(l) 3.08", "O1–Cl(l) 3.17"], "structure_Å": "O1 0.00 0.00 1.86; O2 0.69 -1.22 1.87; Ir(s) -0.34 0.51 -0.03; Ir(s) 0.99 -1.79 0.00; Cl(l) -2.82 -0.83 1.93; Cl(l) -1.41 2.70 2.28; Cl(l) 2.36 2.11 1.83"}, "run_times": ["a search for a fragment's layers with the learned potential PET-MAD (112 atoms): 2,053 s on 16 vCPUs (AMD EPYC).", "anneals by molecular dynamics, and relaxations with a learned potential, and not DFT (104 atoms): 101 s on one shared H100.", "relaxations with a learned potential, and not DFT, 2 runs (104 to 106 atoms): 1 to 2 s each on one shared H100.", "rev-vdW-DF2 relaxation of a slab in our DFT code, 10 runs (104 to 106 atoms): 65 to 891 s each on 16 vCPUs (AMD EPYC, Intel Xeon).", "rev-vdW-DF2 single point on a slab in our DFT code, with a search for lower electronic states, 3 runs (104 to 106 atoms): 75 to 707 s each on 16 vCPUs (AMD EPYC).", "a search for a fragment's poses with the learned potential PET-MAD (98 atoms): 191 s on 16 vCPUs (AMD EPYC).", "a search for a fragment's poses among spectators with the learned potential PET-MAD (106 atoms): 493 s on 16 vCPUs (AMD EPYC).", "r²SCAN+rVV10 single point on a slab in our DFT code, with a search for lower electronic states, 2 runs (104 to 106 atoms): 242 to 583 s each on 16 vCPUs (AMD EPYC, Intel Xeon).", "optB88-vdW single point on a slab in our DFT code, with a search for lower electronic states, 2 runs (104 to 106 atoms): 56 to 102 s each on 16 vCPUs (AMD EPYC).", "RPBE single point on a slab in our DFT code, with a search for lower electronic states, 2 runs (104 to 106 atoms): 60 to 71 s each on 16 vCPUs (AMD EPYC).", "rev-vdW-DF2 force constants of an adsorbate by finite differences in our DFT code (106 atoms): 1,362 s on 16 vCPUs (Intel Xeon)."]}